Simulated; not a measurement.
{"formula": "LuPd3", "space_group": "Pm-3m", "property": "relaxed structure and ground state", "method": {"name": "BEEF-vdW", "program": "VASP 6.6.1", "in_general": "The crystal is relaxed with density functional theory in VASP, a plane-wave PAW code, using BEEF-vdW, a nonlocal van der Waals functional that was trained on molecules, solids and surfaces, with spin. DFT starts from a learned potential's guess (PET-MAD or PET-OMat) where that lies near the starting structure, and from the starting structure too where the guess goes far. A few collinear magnetic orders are tried wherever a moment survives, and the relaxation keeps the starting symmetry unless such an order lowers it. All this is at 0 K, for perfectly ordered crystals, without zero-point energy, spin–orbit coupling or a Hubbard U. VASP gives the energies, forces and stresses, and our own optimiser moves the atoms and the cell, with the stress corrected for the finite cutoff."}, "values": {"volume_Å3_per_atom": 17.52, "density_g_per_cm3": 11.71, "formation_energy_eV_per_atom": -0.88, "band_gap_eV": 0.0, "magnetic_order": "none"}, "structure": {"cell": {"a": 4.123}, "sites": [["Lu", "1a", 0, 0, 0], ["Pd", "3c", 0, 0.5, 0.5]], "relaxed_in": "BEEF-vdW", "starting_structure": "a measured one from the Crystallography Open Database", "before_relaxation": {"space_group": "Pm-3m", "cell": {"a": 4.029}, "sites": [["Lu", "1a", 0, 0, 0], ["Pd", "3c", 0, 0.5, 0.5]]}}, "measured": ["Measured at an unlisted temperature: a = 4.029 Å (Erdmann and Keller, Journal of Solid State Chemistry 7, 40, 1973; COD 1523562). The relaxed volume is 7.2% larger."], "notes_on_the_results": {"notes": ["Relaxed LuPd₃: space group Pm-3m, 4 atoms in the primitive cell, 17.52 Å³ per atom, 11.71 g/cm³", "Neighbours: Lu has 12 Pd at 2.92 Å [cuboctahedron]. Pd has 4 Lu at 2.92 Å and 8 Pd at 2.92 Å [cuboctahedron].", "Formation energy: −0.880 eV per atom, from hcp Lu (space group P6_3/mmc) and fcc Pd (space group Fm-3m, ferromagnetic in BEEF-vdW, unlike the real metal).", "Magnetism: no moments. No lower state came from starting with parallel spins.", "Band gap (BEEF-vdW): none, so it is a metal. The density of states at the Fermi level, averaged over about 0.1 eV, is 0.48 per eV per atom."]}, "run_times": {"this_calculation": ["VASP, BEEF-vdW single point, 3 runs (4 atoms, light settings): from 16 s (500 k-points) to 55 s (500 k-points, spin-polarised) on 16 vCPUs, summing to 1.7 min.", "The learned potential PET-OMat, finite-difference Hessian to precondition DFT's relaxation, 2 runs (4 atoms): 7 to 9 s each on 4 vCPUs (AMD EPYC).", "VASP, BEEF-vdW relaxation, 2 runs (4 atoms, 3 steps): 75 s (250 k-points) and 2.6 min (1,458 k-points) on 16 vCPUs.", "VASP, BEEF-vdW single point with band energies (4 atoms, 686 k-points, bands at 78 k-points): 39 s on 16 vCPUs (Intel Xeon).", "Together these used 1.7 vCPU-hours."]}}